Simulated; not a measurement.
{"formula": "BaP3", "space_group": "P2_1/c", "property": "electronic permittivity and Born charges", "method": {"name": "HSE06 perturbation theory, with the ions held, on the structure from r²SCAN+rVV10", "program": "dft", "known_error": "In our tests of HSE06 on 19 crystals without moments, the electronic permittivity was typically 2% from the measured one, and at worst 35% too low."}, "notes": ["Those differ slightly, which adds to the error of any difference between the runs, and can by itself fail a check.", "The indices and the reflectance, at normal incidence, hold well below the gap and above the vibrations, and the polarisability is by Clausius and Mossotti's relation. A single permittivity is a mean over directions, and the single index and the reflectance follow from the mean electronic permittivity. The principal indices are listed lowest first, and the birefringence is their spread.", "Tensors have x along a and y in the plane of a and b, and a Born tensor is that of the atom at its site's listed position, with a row for each direction of the field. An element's sites are numbered in the structure's order.", "The structure's stability wasn't tested in HSE06.", "The remaining notes are on the crystal's structure and ground state.", "A real form can lie above another if it is made at high pressure or temperature. DFT can also misrank two forms, as r²SCAN puts rutile above anatase, and hcp Co above bcc.", "The gap in r²SCAN+rVV10 is typically 20 to 30% too narrow, by our tests."], "values": {"electronic_permittivity": 8.41, "refractive_index": 2.9, "principal_refractive_indices": [2.715, 2.889, 3.086], "birefringence": 0.371, "reflectance_below_the_gap": 0.237, "electronic_polarisability_Å3_per_formula_unit": 17.0, "electronic_permittivity_tensor": [[7.43, 0, -0.36], [0, 8.34, 0], [-0.36, 0, 9.46]], "born_charges_e": [{"site": "Ba", "mean": 2.96, "tensor": [[3.37, -0.3, -0.04], [-0.13, 2.58, -0.39], [0.05, -0.27, 2.91]]}, {"site": "P1", "mean": -1.32, "tensor": [[-1.37, -0.03, -0.1], [0.41, -1.28, 0.29], [0.08, 0.13, -1.32]]}, {"site": "P2", "mean": -1.39, "tensor": [[-1.68, -0.09, 0.12], [0, -1.23, -0.39], [0.08, -0.24, -1.27]]}, {"site": "P3", "mean": -0.24, "tensor": [[-0.32, -0.32, 0.02], [-0.34, -0.07, 0.09], [-0.21, -0.16, -0.32]]}]}, "structure": {"cell": {"a": 6.502, "b": 7.759, "c": 8.19, "beta": 104.81}, "sites": [["Ba", "4e", 0.1894, 0.1133, 0.3027], ["P", "4e", 0.1964, 0.7281, 0.5423], ["P", "4e", 0.3098, 0.5396, 0.1865], ["P", "4e", 0.4609, 0.6311, 0.4443]], "relaxed_in": "r²SCAN+rVV10", "starting_structure": "a calculated one from the Materials Project"}, "ground_state": {"method": "r²SCAN+rVV10", "program": "dft", "energy_above_hull_meV_per_atom": 12, "magnetic_order": "none"}, "notes_on_the_results": {"notes": ["The field's first k-mesh was too coarse, so HSE06's response is from a finer one.", "The remaining notes are on the crystal's structure and ground state.", "The crystal lies 12 meV per atom above another structure of this formula, one from the Materials Project in space group C2/m."]}, "run_times": {"this_property": ["HSE06 single point (16 atoms, 12 k-points): 14 s on 16 vCPUs (AMD EPYC).", "HSE06 DFPT permittivity and Born charges with their ground state (16 atoms, 12 k-points): 14 min on 16 vCPUs (AMD EPYC).", "r²SCAN DFPT permittivity and Born charges with their ground state (16 atoms, 12 k-points): 33 s on 16 vCPUs (AMD EPYC).", "r²SCAN DFPT permittivity and Born charges with their ground state (16 atoms, 36 k-points, further k-points of its own for the field's response): 29 s on 16 vCPUs (AMD EPYC).", "HSE06 DFPT permittivity and Born charges with their ground state (16 atoms, 48 k-points, further k-points of its own for the field's response): 2.5 min on 32 vCPUs (AMD EPYC).", "Together these used 5.4 vCPU-hours."]}}